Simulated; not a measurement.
{"formula": "LuAgOTe", "space_group": "P4/nmm", "property": "band gap", "method": {"name": "HSE06, without phonons or spin–orbit coupling, but for the values that name the coupling", "program": "dft", "known_error": "In our tests on 80 compounds of Cu or Ag, HSE06 missed the measured gap by 0.35 eV on average, and was usually too narrow."}, "notes": ["HSE06's band edges were sought on its k-mesh, at points where the ground state's bands lie at or near their edges, and where its own levels pointed to a narrower gap. So a place that symmetry doesn't fix is usually taken from those bands, and is only rough.", "The change that spin–orbit coupling makes to the gap is from HSE06 made self-consistent with it.", "Coordinates of k are in the reciprocal axes of the conventional cell."], "structure": {"origin_choice": 2, "cell": {"a": 3.974, "c": 10}, "sites": [["Ag", "2a", 0.75, 0.25, 0], ["Lu", "2c", 0.25, 0.25, 0.398], ["O", "2b", 0.75, 0.25, 0.5], ["Te", "2c", 0.25, 0.25, 0.7861]], "relaxed_in": "r²SCAN", "starting_structure": "a calculated one from the Alexandria database"}, "values": {"band_gap_eV": 1.79, "gap_type": "indirect", "valence_top_at": "near k = (0.36, 0, 0)", "conduction_bottom_at": "Γ", "least_direct_gap_eV": 1.94, "least_direct_gap_at": "Γ", "band_gap_with_spin_orbit_eV": 1.65, "gap_type_with_spin_orbit": "direct, or nearly so", "least_direct_gap_with_spin_orbit_eV": 1.65}, "ground_state": {"method": "r²SCAN", "program": "dft", "energy_above_hull_meV_per_atom": 64, "band_gap_eV": 1.47, "band_gap_with_spin_orbit_eV": 1.36, "magnetic_order": "none"}, "run_times": {"this_property": ["HSE06 single point with band energies, 2 runs (8 atoms): 6 s (36 k-points, bands at 1 k-point) and 14 s (147 k-points, bands at 9 k-points) on 16 vCPUs (AMD EPYC).", "HSE06+SOC single point with band energies (8 atoms, 36 k-points, bands at 1 k-point): 66 s on 16 vCPUs (Intel Xeon).", "Together these used 23 vCPU-minutes."]}}